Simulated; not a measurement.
{"formula": "K2NaScO3", "space_group": "Cmme", "property": "relaxed structure and formation energy", "method": {"name": "r²SCAN", "program": "dft", "known_error": "On oxides and halides in our tests, it missed measured formation enthalpies by 0.07 eV per atom and volumes by 1% on average. Its competing phases and elements may have used any of our builds. Put on one zero, their energies agreed within 0.13 meV per atom in nine of ten, but about one magnetic run in fifty ended in another state."}, "notes": ["A learned potential took the relaxation's first steps, and DFT finished it. No distortion of lower symmetry was looked for, except any that an order of spins or orbitals brings, so the crystal may be unstable against one.", "The hull is built from a list of measured and predicted phases of these elements, in the same method. Most of those were relaxed by a learned potential and then loosely by DFT, which in a few left the potential's cell as it was.", "In our tests the cohesive energies of 22 transition metals missed by 0.4 eV per atom on average, and a compound carries its elements' errors in proportion.", "A label such as K1 counts that element's sites, in the structure's order.", "The formation energy is relative to bcc K, bcc Na, hcp Sc (ferromagnetic in r²SCAN, unlike the real metal; the moments lower that metal by about 40 meV per Sc atom) and O₂ molecules.", "Our list of phases has no other structure of this formula, so none was compared.", "The gap in r²SCAN is typically 20 to 30% too narrow, by our tests."], "values": {"formation_energy_eV_per_atom": -2.273, "energy_above_hull_meV_per_atom": 25, "cohesive_energy_eV_per_atom": 4.46, "band_gap_eV": 3.4, "gap_is_direct": false, "least_direct_gap_eV": 3.48, "density_g_per_cm3": 2.59, "volume_Å3_per_atom": 17.8, "magnetic_order": "none", "dimensions_of_bonding": 3, "is_polar": false, "nearest_neighbours_Å": {"Sc–O": 1.94, "Na–O": 2.34, "K–O": 2.79}, "neighbours": {"K1": "6 O (2 at 2.79 and 4 at 2.96 Å)", "K2": "4 O (2 at 2.84 and 2 at 2.86 Å) [KO₄, with angles of 69, 71 and 132°]", "Na": "4 O at 2.34 Å [NaO₄ tetrahedron, angles 92 to 121°]", "Sc": "4 O (2 at 1.94 and 2 at 2.00 Å) [ScO₄ tetrahedron, angles 108 to 116°]", "O1": "2 Sc at 2.00 Å (180° apart) and 4 K (2 at 2.79 and 2 at 2.86 Å)", "O2": "1 Sc at 1.94 Å, 2 Na at 2.34 Å and 3 K (1 at 2.84 and 2 at 2.96 Å)"}, "shortest_distances_of_other_pairs_Å": {"K–K": 3.25, "Na–Na": 3.25, "K–Sc": 3.34, "K–Na": 3.41, "Na–Sc": 3.95, "Sc–Sc": 4.0}, "lowest_mixture_of_other_formulas": [{"formula": "K3Na2ScO4", "space_group": "P2_1/c", "share_of_atoms": 0.44, "formation_energy_eV_per_atom": -1.998, "structure_is_by_analogy": true}, {"formula": "K14Sc4O13", "space_group": "P2_1/c", "share_of_atoms": 0.341, "formation_energy_eV_per_atom": -2.158, "structure_is_by_analogy": true}, {"formula": "NaScO2", "space_group": "R-3m", "share_of_atoms": 0.22, "formation_energy_eV_per_atom": -3.114, "structure_is_from": "the Materials Project"}], "energy_above_that_mixture_meV_per_atom": 25}, "structure": {"cell": {"a": 6.497, "b": 11.179, "c": 6.861}, "sites": [["K", "4a", 0.25, 0, 0], ["K", "4g", 0, 0.25, 0.3428], ["Na", "4b", 0.25, 0, 0.5], ["Sc", "4g", 0, 0.25, 0.8301], ["O", "4e", 0.25, 0.25, 0], ["O", "8m", 0, 0.1026, 0.6796]], "relaxed_in": "r²SCAN", "before_relaxation": {"source": "a calculated one, made by putting other elements into a structure from the Materials Project or the Crystallography Open Database and relaxing it with the learned potential PET-OMat", "space_group": "Cmme", "cell": {"a": 6.565, "b": 11.393, "c": 6.934}, "sites": [["K", "4a", 0.25, 0, 0], ["K", "4g", 0, 0.25, 0.344], ["Na", "4b", 0.25, 0, 0.5], ["Sc", "4g", 0, 0.25, 0.8312], ["O", "4e", 0.25, 0.25, 0], ["O", "8m", 0, 0.1046, 0.6794]]}}, "notes_on_the_results": {"notes": ["Through its 4 O, Na shares edges with 2 Na, and corners with 4 Sc. Through its 4 O, Sc shares corners with 4 Na and 2 Sc (Sc–O–Sc 180°). That count leaves out K.", "The relaxed crystal is itself among the listed phases, one from OQMD.", "No moments survive from a start with parallel spins.", "The band gap is indirect, from a point near k = (0.25, 1, 0) to Γ. The least direct gap lies at Γ. Here k is in the reciprocal axes of the conventional cell."]}, "run_times": {"relaxation_and_ground_state": ["The learned potential PET-MAD, first guess at the structure, which DFT may not use (14 atoms): 11 s on 4 vCPUs (AMD EPYC).", "r²SCAN single point, 2 runs (14 atoms): 9 s (36 k-points, spin-polarised) and 18 s (144 k-points) on 4 vCPUs (Intel Xeon).", "r²SCAN relaxation (14 atoms, 36 k-points, 4 steps): 15 s on 4 vCPUs (Intel Xeon Platinum 8259CL).", "r²SCAN single point with band energies, 2 runs (14 atoms, 36 k-points): 6 s (bands at 15 k-points) and 33 s (bands at 71 k-points) on 4 vCPUs.", "Together these used 6.1 vCPU-minutes."]}}